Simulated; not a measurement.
{"film": "amorphous In–Zn oxide (In:Zn = 1:5)", "defect": "one added H", "series": "Added H atoms in amorphous In–Zn oxide (In:Zn = 1:5), from site to site", "method": "Plane-wave PAW DFT in our DFT code, at the one k-point (¼, ¼, ¼) and at the film's own fixed lattice. r²SCAN found the structures, with the middle of a smooth cutoff at 330 eV in the searches and then at 540 eV. HSE06, DD-PBE0 and HISS are single points at those structures, at 510 eV. DD-PBE0 has 1/ε∞ = 0.253 of exact exchange, by the film's calculated ε∞, and HISS is a double range-separated hybrid. An even number of electrons was relaxed without spin, and then tested for a lower magnetic state in r²SCAN, but in the hybrids only at saddles with a narrow gap. \"HSE06, relaxed\" is no single point, but has each structure converged again in HSE06. At each charge DFT relaxed starting structures about the site, and for a full shell that stayed there a learned potential proposed more. The lowest form at the site was taken, which needn't be the lowest in the cell. Where hops were searched, it then settled, step by step, into any lower minimum that it reaches with its electrons kept, either over less than 0.2 eV or, if that minimum is no hop away, by a way no higher than its lowest hop. Values are for the settled form unless they say otherwise. H was searched throughout one sphere, of radius 3.5 Å about an O, so its forms lie at different places. At +1 it's a hydroxyl. At −1 it was searched as H⁻ on metal, and separately as a hydroxyl beside two electrons that metals trap within 4.2 Å of the H, and a level takes the lower of those in each method unless it says otherwise. That second search mostly began by drawing two metals together as the O between them made way. It had no learned potential, hops or settling, so how fast its form arises is unknown, and charge 0 wasn't started from it. A hop moves an O or H by over 1.5 Å to another site, or changes what an H is bonded to. It keeps any trapped electrons at every minimum and saddle on its way, and in r²SCAN has a barrier back of at least 0.15 eV. Its barrier is r²SCAN's highest saddle over the start, with no zero-point energy or correction for images. Where it has several, those within 0.1 eV of that one were tested too, and some lower ones, as where its prefactor is large. Its rate adds the waiting time over any of them that lengthens the wait by a quarter or more in some method. An untested one may still be the slowest. A rate is along that one way, and counts no time in any minimum but the start. A hop's end may fall further. A single hop may be undone, so these aren't the activation energies of diffusion. Climbing-image nudged elastic bands (NEBs) ran towards the likeliest neighbouring minima. A saddle was sought at each hump, and any that converged was relaxed down both sides, until saddles, or NEBs with no hump, joined the two ends, or a few rounds had run. The lowest hops found are given, with each sort of end in turn. Rates are from harmonic transition-state theory with quantum modes and no thermal expansion, times Skodje and Truhlar's tunnelling factor for a parabolic barrier. A prefactor is one saddle's rate divided by exp(−barrier/kT), so it includes the zero-point energy, which the barrier leaves out. Every method's rate has r²SCAN's prefactor, in which any other mode within 15 cm⁻¹ of zero counts as 15. The modes are the whole cell's, at the lower cutoff. Structures and charges are r²SCAN's. In, Ga and Zn count as bonded to O within 2.65, 2.35 and 2.5 Å, and to H within 2.45, 2.2 and 2.25. A bond to O is broken or made if it passes that by 0.15 Å on both sides. Coordinates are in Å from the O, the vacant site, the H or the middle of two H.", "film's_making": "The film is modelled by 6 cubic, periodic and stoichiometric cells of 150 atoms, with no surface and no hydrogen of their own. A learned potential cooled each from a melt, at 30 K/ps from 1,900 to 700 K, at no pressure. Most compositions were cooled more slowly, but those like this one then tend to crystallise. 2 more of this film's cells were dropped for beginning to crystallise. r²SCAN relaxed the cells to zero pressure, though a cube keeps a shear stress of about 1 GPa, and aged them: it put a vacancy (neutral, and +2) or a proton at each O, or a hydride beside each metal atom, relaxed, undid that and relaxed again, and kept any form that was over 0.04 eV lower with no O–O or metal–metal bond. A wider search can still find lower ones. A sputtered or ALD film isn't made so, and its structure may differ.", "known_errors": "At 34 sites r²SCAN's search was repeated with twice the effort and another seed. Of their 50 lowest barriers, 37 stayed within 0.05 eV. The rest moved by a median of 24%, and three several-fold, mostly as the defect began in another form. At the full cutoff and with opposite finite differences, 12 hops' r²SCAN prefactors moved by 0.08 of a decade (root mean square; 20%), but the harmonic approximation itself wasn't tested. Converged again in cells eight times as large, in r²SCAN at the lower cutoff, 61 barriers moved by 0.10 eV (root mean square; 12% of their mean), and most where the defect rearranges the film widely. Nine more had saddles whose filled level lay over r²SCAN's conduction edge or within 0.3 eV of it, and at least four of those ionised. Even with their electrons kept at the defect, the nine fell by 25% on average (17% in HSE06 at those structures), and two by over 75%. At the same structures, 31 r²SCAN barriers differed in VASP by 0.05 eV (root mean square; 6%). Against the RPA at the same structures, 36 barriers of defects with H were on average 12% lower in r²SCAN, and 7 to 8% in HSE06 and DD-PBE0, while HISS's scattered by 12%. For 24 of bare vacancies, the root mean square difference was 5% in HSE06 and DD-PBE0, 10% in r²SCAN and 14% in HISS. ", "lab_check": "We found no measurement of single hops in a film, or of H⁻'s, so only H⁺'s long-range diffusion was tested. For H⁺ in crystalline In₂O₃, HSE06's diffusivity at 450 °C was 6 times the measured one, within our bar of 30 times, but its activation energy was 44% (0.21 eV) too high, which misses our bar of 25%. In amorphous InGaZnO₄, HSE06's diffusivity (a geometric mean of eight cells) was off from four measured ones by a factor of 12 (from the logarithms' root mean square), within the bar of 30, being about 12 times too low at 100 °C and 19 times too high at 400. Its activation energy was 54% (0.44 eV) over the slope through those four, which misses the bar of 25%, and the other methods' were 46 to 68% over. The search was widened after the first comparison, in which HSE06 had a factor of 14 and 61%. The four are from one study, by way of a later paper's figure, of films rich in H whose ratio we took to be 1:1:1, and don't lie on one line: deuterium's slope up to 200 °C is 0.89 eV, and H's from 300 °C is 1.29. In crystalline ZnO, where we set no bar as measured slopes disagree, HSE06's diffusivity at 300 °C was about 85 times two measured ones, which traps may lower. Models of films' anneals and transistors' drift that were built on like calculations have missed their tests against measurements.", "cell": {"atoms": "In12 Zn60 O78", "side_Å": 12.22, "film's_density_g/cm³": 5.92}, "site": "cell 6, site 103, an O that was chosen at random, apart from its cell's others", "charges": [{"charge": "+1", "start": {"hydrogen_is": "a hydroxyl", "hydrogen": [{"nearest_O_Å": 0.983, "next_O_Å": 1.76, "between_those_O_Å": 2.58, "nearest_O's_metals": "Zn at 1.94 Å (4 O), Zn at 2.03 Å (4 O), Zn at 2.26 Å (4 O)", "Bader_charge_e": 0.6}]}, "search": "32 relaxations at neighbouring places, 59 NEBs and 73 saddles", "hops": [{"hop": "the proton moves to another O", "saddles_on_the_way": 4, "at_the_highest": "H turns on its O", "H_moves_Å": [3.28], "film's_change": {"furthest_move": "Zn by 1.36 Å", "move_over_0.5_Å": "7 Zn, 7 O and 1 In", "bonds_broken": "1 In–O and 6 Zn–O", "bonds_made": "1 In–O and 4 Zn–O"}, "saddle": {"its_unstable_mode_moves_most": "H", "hydrogen": [{"nearest_O_Å": 0.967, "next_O_Å": 2.21, "between_those_O_Å": 3.09, "nearest_O's_metals": "Zn at 1.94 Å (4 O), Zn at 2.03 Å (4 O)", "Bader_charge_e": 0.53}], "atoms_within_3.5_Å_of_the_moving_H_xyz": "H 0.00 0.00 0.00; O 0.13 -0.92 0.28; Zn -0.08 -0.12 2.14; Zn 0.09 -0.11 -2.16; O 0.37 1.65 -1.43; Zn -1.14 1.98 -0.15; Zn 2.02 -1.31 0.09; O -1.50 1.07 1.57; O 1.20 1.27 1.89; O -1.74 -0.45 -2.23; O 3.01 0.40 -0.38; Zn 2.23 2.15 -0.89; O 1.37 -3.08 -0.71; O 1.59 -0.87 -2.99", "imaginary_wavenumber_cm⁻¹": 230}, "end": {"hydrogen_is": "a hydroxyl", "hydrogen": [{"nearest_O_Å": 0.987, "next_O_Å": 1.82, "between_those_O_Å": 2.66, "nearest_O's_metals": "Zn at 2.05 Å (4 O), Zn at 2.06 Å (4 O), In at 2.19 Å (6 O)", "Bader_charge_e": 0.61}]}, "end_over_the_start_eV": {"r²SCAN": 0.3, "HSE06": 0.3, "DD-PBE0": 0.3, "HISS": 0.3, "HSE06, relaxed": 0.3}, "barrier_eV": {"r²SCAN": 0.68, "HSE06": 0.7, "DD-PBE0": 0.7, "HISS": 0.68, "HSE06, relaxed": 0.71}, "barrier's_range_across_methods": {"eV": 0.03, "percent_of_their_mean": 4}, "zero-point_change_eV": -0.03, "other_saddles_that_slow_it": [{"over_r²SCAN's_highest_eV": {"r²SCAN": -0.13, "HSE06": -0.16, "DD-PBE0": -0.16, "HISS": -0.17}, "imaginary_wavenumber_cm⁻¹": 86, "zero-point_change_eV": -0.01, "prefactor_THz": {"100 °C": 120.0, "250 °C": 130.0, "400 °C": 130.0}}], "rates": {"100 °C": {"prefactor_THz": 380.0, "log10_of_the_rate_per_second": {"r²SCAN": 5.4, "HSE06": 5.1, "DD-PBE0": 5.1, "HISS": 5.4, "HSE06, relaxed": 5.0}, "range_in_decades": 0.4, "H's_rate_over_D's": 1.2}, "250 °C": {"prefactor_THz": 400.0, "log10_of_the_rate_per_second": {"r²SCAN": 8.0, "HSE06": 7.8, "DD-PBE0": 7.8, "HISS": 8.0, "HSE06, relaxed": 7.8}, "range_in_decades": 0.3, "H's_rate_over_D's": 1.1}, "400 °C": {"prefactor_THz": 430.0, "log10_of_the_rate_per_second": {"r²SCAN": 9.4, "HSE06": 9.3, "DD-PBE0": 9.3, "HISS": 9.5, "HSE06, relaxed": 9.3}, "range_in_decades": 0.2, "H's_rate_over_D's": 1.1}}, "notes": ["Its rates, and H's over D's (in r²SCAN), count the other saddle given too, while the barrier and the prefactor beside them are those of r²SCAN's highest alone. A height over it is from single points at both saddles, as the search left them, with spin tested only at a narrow gap. Relaxed HSE06 takes HSE06's."]}, {"hop": "the proton moves to another O", "saddles_on_the_way": 2, "H_moves_Å": [0.78], "film's_change": {"furthest_move": "Zn by 1.38 Å", "move_over_0.5_Å": "7 Zn and 6 O", "bonds_broken": "6 Zn–O", "bonds_made": "1 In–O and 5 Zn–O"}, "saddle": {"its_unstable_mode_moves_most": "H", "hydrogen": [{"nearest_O_Å": 1.219, "next_O_Å": 1.22, "between_those_O_Å": 2.37, "nearest_O's_metals": "Zn at 1.95 Å (4 O), In at 2.07 Å (5 O), Zn at 2.13 Å (4 O)", "Bader_charge_e": 0.59}], "atoms_within_3.5_Å_of_the_moving_H_xyz": "H 0.00 0.00 0.00; O 0.30 0.72 0.94; O -0.48 -1.01 -0.49; Zn -1.18 -0.76 1.35; Zn 1.23 -1.84 -0.66; O 2.25 0.00 -1.10; O -0.46 1.31 -2.18; Zn -0.76 -0.61 -2.43; Zn -1.99 1.45 -0.89; O -2.41 0.60 0.86; In 2.36 0.61 1.04; Zn -0.17 2.61 0.82; Zn 1.39 1.73 -1.67; O 1.13 3.26 -0.47", "imaginary_wavenumber_cm⁻¹": 900}, "end": {"hydrogen_is": "a hydroxyl", "hydrogen": [{"nearest_O_Å": 0.973, "next_O_Å": 2.26, "between_those_O_Å": 2.8, "nearest_O's_metals": "Zn at 2.09 Å (4 O), In at 2.12 Å (5 O), Zn at 2.17 Å (4 O)", "Bader_charge_e": 0.57}]}, "end_over_the_start_eV": {"r²SCAN": 0.34, "HSE06": 0.33, "DD-PBE0": 0.33, "HISS": 0.35, "HSE06, relaxed": 0.33}, "barrier_eV": {"r²SCAN": 0.68, "HSE06": 0.69, "DD-PBE0": 0.69, "HISS": 0.72, "HSE06, relaxed": 0.69}, "barrier's_range_across_methods": {"eV": 0.04, "percent_of_their_mean": 6}, "zero-point_change_eV": -0.13, "other_saddles_that_slow_it": [{"over_r²SCAN's_highest_eV": {"r²SCAN": -0.13, "HSE06": -0.15, "DD-PBE0": -0.16, "HISS": -0.21}, "imaginary_wavenumber_cm⁻¹": 86, "zero-point_change_eV": -0.01, "prefactor_THz": {"100 °C": 120.0, "250 °C": 130.0, "400 °C": 130.0}}], "rates": {"100 °C": {"prefactor_THz": 6500.0, "log10_of_the_rate_per_second": {"r²SCAN": 6.3, "HSE06": 6.3, "DD-PBE0": 6.3, "HISS": 6.0, "HSE06, relaxed": 6.3}, "range_in_decades": 0.3, "H's_rate_over_D's": 2.5}, "250 °C": {"prefactor_THz": 2200.0, "log10_of_the_rate_per_second": {"r²SCAN": 8.5, "HSE06": 8.5, "DD-PBE0": 8.5, "HISS": 8.3, "HSE06, relaxed": 8.5}, "range_in_decades": 0.2, "H's_rate_over_D's": 1.9}, "400 °C": {"prefactor_THz": 1300.0, "log10_of_the_rate_per_second": {"r²SCAN": 9.7, "HSE06": 9.7, "DD-PBE0": 9.7, "HISS": 9.6, "HSE06, relaxed": 9.7}, "range_in_decades": 0.1, "H's_rate_over_D's": 1.6}}, "notes": ["Its prefactor is unusually large, as the modes are much softer at the saddle. The harmonic rate may be too high.", "Its rates, and H's over D's (in r²SCAN), count the other saddle given too, while the barrier and the prefactor beside them are those of r²SCAN's highest alone. A height over it is from single points at both saddles, as the search left them, with spin tested only at a narrow gap. Relaxed HSE06 takes HSE06's."]}, {"hop": "the proton moves to another O", "saddles_on_the_way": 4, "H_moves_Å": [3.89], "film's_change": {"furthest_move": "Zn by 1.33 Å", "move_over_0.5_Å": "3 Zn and 3 O", "bonds_broken": "5 Zn–O", "bonds_made": "3 Zn–O"}, "saddle": {"its_unstable_mode_moves_most": "H", "hydrogen": [{"nearest_O_Å": 1.22, "next_O_Å": 1.26, "between_those_O_Å": 2.48, "nearest_O's_metals": "Zn at 1.98 Å (4 O), Zn at 2.01 Å (4 O), Zn at 2.07 Å (4 O)", "Bader_charge_e": 0.6}], "atoms_within_3.5_Å_of_the_moving_H_xyz": "H 0.00 0.00 0.00; O -0.18 -1.02 0.64; O 0.19 1.03 -0.70; Zn -0.35 -1.55 -1.29; Zn -0.03 2.18 0.87; Zn 2.08 0.75 -1.03; Zn -1.43 -0.42 2.05; O 1.38 -0.96 -1.98; O -0.26 1.15 2.52; O -2.25 -1.22 -1.61; Zn 1.62 0.76 2.61; Zn -0.20 -3.07 0.98; Zn 0.14 1.86 -2.66; Zn 2.58 -1.81 0.94; O 3.33 -0.14 0.11", "imaginary_wavenumber_cm⁻¹": 1056}, "end": {"hydrogen_is": "a hydroxyl", "hydrogen": [{"nearest_O_Å": 0.971, "next_O_Å": 2.07, "between_those_O_Å": 2.95, "nearest_O's_metals": "Zn at 2.02 Å (4 O), Zn at 2.02 Å (4 O), Zn at 2.02 Å (4 O)", "Bader_charge_e": 0.57}]}, "end_over_the_start_eV": {"r²SCAN": 0.13, "HSE06": 0.16, "DD-PBE0": 0.16, "HISS": 0.17, "HSE06, relaxed": 0.17}, "barrier_eV": {"r²SCAN": 0.77, "HSE06": 0.8, "DD-PBE0": 0.81, "HISS": 0.89, "HSE06, relaxed": 0.81}, "barrier's_range_across_methods": {"eV": 0.12, "percent_of_their_mean": 15}, "zero-point_change_eV": -0.16, "other_saddles_that_slow_it": [{"over_r²SCAN's_highest_eV": {"r²SCAN": -0.09, "HSE06": -0.1, "DD-PBE0": -0.11, "HISS": -0.21}, "imaginary_wavenumber_cm⁻¹": 230, "zero-point_change_eV": -0.03, "prefactor_THz": {"100 °C": 380.0, "250 °C": 400.0, "400 °C": 430.0}}, {"over_r²SCAN's_highest_eV": {"r²SCAN": -0.21, "HSE06": -0.27, "DD-PBE0": -0.27, "HISS": -0.38}, "imaginary_wavenumber_cm⁻¹": 86, "zero-point_change_eV": -0.01, "prefactor_THz": {"100 °C": 120.0, "250 °C": 130.0, "400 °C": 130.0}}], "rates": {"100 °C": {"prefactor_THz": 33000.0, "log10_of_the_rate_per_second": {"r²SCAN": 5.3, "HSE06": 5.0, "DD-PBE0": 5.0, "HISS": 4.5, "HSE06, relaxed": 5.0}, "range_in_decades": 0.8, "H's_rate_over_D's": 1.8}, "250 °C": {"prefactor_THz": 7200.0, "log10_of_the_rate_per_second": {"r²SCAN": 7.8, "HSE06": 7.6, "DD-PBE0": 7.6, "HISS": 7.2, "HSE06, relaxed": 7.6}, "range_in_decades": 0.6, "H's_rate_over_D's": 1.6}, "400 °C": {"prefactor_THz": 3500.0, "log10_of_the_rate_per_second": {"r²SCAN": 9.3, "HSE06": 9.1, "DD-PBE0": 9.1, "HISS": 8.8, "HSE06, relaxed": 9.1}, "range_in_decades": 0.5, "H's_rate_over_D's": 1.5}}, "notes": ["Its prefactor is unusually large, as the modes are much softer at the saddle. The harmonic rate may be too high.", "Its rates, and H's over D's (in r²SCAN), count the other saddles given too, while the barrier and the prefactor beside them are those of r²SCAN's highest alone. A height over it is from single points at both saddles, as the search left them, with spin tested only at a narrow gap. Relaxed HSE06 takes HSE06's."]}]}, {"charge": "−1", "start": {"hydrogen_is": "H on metal", "hydrogen": [{"nearest_O_Å": 2.412, "its_metals": "Zn at 1.63 Å (3 O), Zn at 1.64 Å (3 O)", "Bader_charge_e": -0.4}]}, "search": "40 relaxations at neighbouring places, 21 NEBs and 26 saddles", "ionising": "It can give electrons to the conduction band, as it becomes a hydroxyl. In r²SCAN the lowest such way found has its top 1.94 eV over the start. That is only an upper bound, and has no rate, since the band lies well over its true edge at this k-point.", "hops": [{"hop": "from H on metal to a hydroxyl", "saddles_on_the_way": 1, "H_moves_Å": [1.35], "film's_change": {"furthest_move": "Zn by 0.59 Å", "move_over_0.5_Å": "1 Zn and 1 O", "bonds_broken": "1 In–O and 1 Zn–O", "bonds_made": "1 Zn–O"}, "saddle": {"its_unstable_mode_moves_most": "H", "hydrogen": [{"nearest_O_Å": 1.351, "next_O_Å": 2.62, "between_those_O_Å": 3.27, "nearest_O's_metals": "Zn at 2.04 Å (4 O), Zn at 2.07 Å (4 O), Zn at 2.09 Å (4 O), In at 2.45 Å (5 O)", "its_metals": "Zn at 1.88 Å (3 O), Zn at 1.98 Å (3 O)", "Bader_charge_e": 0.06}], "atoms_within_3.5_Å_of_the_moving_H_xyz": "H 0.00 0.00 0.00; O -1.35 -0.12 -0.01; Zn 1.19 1.24 -0.77; Zn 1.70 -0.54 0.86; Zn -1.14 -0.71 -2.00; O 0.73 -0.06 2.52; O 0.16 -2.11 -1.57; In -1.24 0.62 2.33; Zn -2.13 1.69 -0.55; O -0.41 2.32 -1.49; Zn 0.17 -2.89 0.26; Zn -2.46 -1.80 0.46; Zn 2.02 -1.53 -2.03; O 2.61 0.35 -1.89; O 1.71 -2.46 1.33; O -1.25 -2.62 1.71; O 2.13 2.61 0.30", "imaginary_wavenumber_cm⁻¹": 1373}, "end": {"hydrogen_is": "a hydroxyl", "hydrogen": [{"nearest_O_Å": 0.986, "next_O_Å": 2.54, "between_those_O_Å": 2.83, "nearest_O's_metals": "Zn at 2.03 Å (4 O), Zn at 2.06 Å (4 O), Zn at 2.06 Å (4 O)", "Bader_charge_e": 0.51}], "trapped_electrons": {"of_the_highest_filled_level": "Zn with 3 O has 12% (and gains 0.39 e), Zn with 3 O has 10% (and gains 0.30 e)", "closest_of_those_metals": "Zn–Zn at 2.53 Å, against 2.91 in the perfect film"}}, "end_over_the_start_eV": {"r²SCAN": 0.33, "HSE06": 0.36, "DD-PBE0": 0.41, "HISS": 0.71}, "barrier_eV": {"r²SCAN": 0.79, "HSE06": 0.85, "DD-PBE0": 0.87, "HISS": 1.1}, "barrier's_range_across_methods": {"eV": 0.31, "percent_of_their_mean": 35}, "zero-point_change_eV": -0.11, "rates": {"100 °C": {"prefactor_THz": 920.0, "log10_of_the_rate_per_second": {"HSE06": 3.4, "DD-PBE0": 3.2, "HISS": 0.1}, "range_in_decades": 3.3, "H's_rate_over_D's": 5.5}, "250 °C": {"prefactor_THz": 210.0, "log10_of_the_rate_per_second": {"HSE06": 6.1, "DD-PBE0": 5.9, "HISS": 3.7}, "range_in_decades": 2.4, "H's_rate_over_D's": 2.7}, "400 °C": {"prefactor_THz": 120.0, "log10_of_the_rate_per_second": {"HSE06": 7.7, "DD-PBE0": 7.6, "HISS": 5.8}, "range_in_decades": 1.8, "H's_rate_over_D's": 2.0}}, "notes": ["At the saddle, in r²SCAN, the highest filled level lies over the conduction edge or within 0.3 eV of it, so in a larger cell the band may take its electrons.", "At the end, in r²SCAN, HSE06, HISS and relaxed HSE06, the highest filled level lies over the conduction edge or within 0.3 eV of it, so in a larger cell the band may take its electrons."]}, {"hop": "H moves among the metals", "saddles_on_the_way": 2, "H_moves_Å": [3.0], "film's_change": {"furthest_move": "O by 1.01 Å", "move_over_0.5_Å": "2 O and 2 Zn", "bonds_broken": "2 Zn–O", "bonds_made": "3 Zn–O"}, "saddle": {"its_unstable_mode_moves_most": "H", "hydrogen": [{"nearest_O_Å": 2.163, "its_metals": "Zn at 1.56 Å (3 O)", "Bader_charge_e": -0.38}], "atoms_within_3.5_Å_of_the_moving_H_xyz": "H 0.00 0.00 0.00; Zn -0.46 -1.48 0.18; O -0.53 1.94 -0.80; Zn 1.38 1.79 -0.27; Zn 1.84 -0.59 1.22; Zn -1.24 0.54 -1.94; O 1.60 -1.94 -0.23; O -1.86 -1.07 1.53; Zn -1.48 2.10 0.93; O 0.04 -0.62 -2.78; Zn 1.87 -1.00 -1.90; O 1.96 1.54 1.53; O 2.49 0.79 -1.60; O 0.92 -1.15 2.86; Zn -0.89 -0.34 3.08; O -0.82 1.60 2.72; O -0.73 -3.34 0.24", "imaginary_wavenumber_cm⁻¹": 317}, "end": {"hydrogen_is": "H on metal", "hydrogen": [{"nearest_O_Å": 2.439, "its_metals": "Zn at 1.71 Å (3 O), Zn at 1.77 Å (4 O), Zn at 1.95 Å (4 O)", "Bader_charge_e": -0.45}]}, "end_over_the_start_eV": {"r²SCAN": 0.83, "HSE06": 0.79, "DD-PBE0": 0.79, "HISS": 0.82}, "barrier_eV": {"r²SCAN": 0.99, "HSE06": 1.01, "DD-PBE0": 1.01, "HISS": 1.08}, "barrier's_range_across_methods": {"eV": 0.09, "percent_of_their_mean": 9}, "zero-point_change_eV": -0.05, "other_saddles_that_slow_it": [{"over_r²SCAN's_highest_eV": {"r²SCAN": -0.02, "HSE06": -0.04, "DD-PBE0": -0.04, "HISS": -0.04}, "imaginary_wavenumber_cm⁻¹": 127, "zero-point_change_eV": -0.03, "prefactor_THz": {"100 °C": 45.0, "250 °C": 41.0, "400 °C": 38.0}}], "rates": {"100 °C": {"prefactor_THz": 68.0, "log10_of_the_rate_per_second": {"HSE06": 0.1, "DD-PBE0": 0.0, "HISS": -1.0}, "range_in_decades": 1.1, "H's_rate_over_D's": 1.4}, "250 °C": {"prefactor_THz": 54.0, "log10_of_the_rate_per_second": {"HSE06": 3.9, "DD-PBE0": 3.8, "HISS": 3.1}, "range_in_decades": 0.8, "H's_rate_over_D's": 1.3}, "400 °C": {"prefactor_THz": 49.0, "log10_of_the_rate_per_second": {"HSE06": 6.0, "DD-PBE0": 5.9, "HISS": 5.4}, "range_in_decades": 0.6, "H's_rate_over_D's": 1.2}}, "notes": ["At the saddle, in r²SCAN, the highest filled level lies over the conduction edge or within 0.3 eV of it, so in a larger cell the band may take its electrons.", "At the end, in r²SCAN, the highest filled level lies over the conduction edge or within 0.3 eV of it, so in a larger cell the band may take its electrons.", "Its rates, and H's over D's (in r²SCAN), count the other saddle given too, while the barrier and the prefactor beside them are those of r²SCAN's highest alone. A height over it is from single points at both saddles, as the search left them, with spin tested only at a narrow gap."]}], "notes": ["At the start, relaxing in HSE06 led to another structure, with a move of 0.5 Å, so that has no value."]}], "note_on_the_runs": "A run of rough relaxations has up to four, with the time of all and the steps of the longest.", "run_times": ["rough r²SCAN relaxations of a search, in our DFT code, 16 runs (151 atoms): 43 to 326 s each on 8 vCPUs (AMD EPYC).", "rough r²SCAN bands, with their saddles and descents, in our DFT code, 80 runs (151 atoms): 59 to 2,439 s each on 8 vCPUs (AMD EPYC, Intel Xeon).", "rough r²SCAN relaxations of a search, in our DFT code, 4 runs (151 atoms): 264 to 407 s each on 4 vCPUs (AMD EPYC).", "r²SCAN saddle search and single point, in our DFT code, 6 runs (151 atoms): 177 to 1,534 s each on 8 vCPUs (AMD EPYC, Intel Xeon).", "single points in HSE06, DD-PBE0, HISS, with the search for lower states, in our DFT code, 10 runs (151 atoms): 450 to 3,695 s each on 16 vCPUs (AMD EPYC, Intel Xeon).", "HSE06 saddle search and single point, in our DFT code, 5 runs (151 atoms): 397 to 709 s each on 16 vCPUs (AMD EPYC, Intel Xeon).", "r²SCAN relaxation and single point, in our DFT code, 5 runs (151 atoms): 173 to 1,021 s each on 8 vCPUs (AMD EPYC, Intel Xeon).", "HSE06 relaxation and single point, in our DFT code, 5 runs (151 atoms): 325 to 762 s each on 16 vCPUs (AMD EPYC, Intel Xeon).", "the whole cell's rough r²SCAN force constants, by finite differences, in our DFT code, 6 runs (151 atoms): 8,698 to 17,545 s each on 4 vCPUs (AMD EPYC, Intel Xeon).", "the whole cell's rough r²SCAN force constants, by finite differences, in our DFT code, 5 runs (151 atoms): 134 to 199 s each on one H100.", "single points in r²SCAN, HSE06, DD-PBE0, HISS, with the search for lower states, in our DFT code, 8 runs (151 atoms): 35 to 68 s each on one H100."]}